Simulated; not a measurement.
{"formula": "Sr3Al2Ge3", "space_group": "Cmcm", "property": "Bader charges", "method": {"name": "r²SCAN, with Bader's analysis of the density", "program": "our DFT code", "known_error": "In our tests on over 100 crystals, our DFT code's and VASP's mean charges of an element differed by 0.01 e in the median, and by about 0.3 e at most, in perchlorates, where our DFT code's match a calculation with all the electrons."}, "notes": ["Sites are numbered by element in the order of the structure's list, and are given only where an element's atoms differ by 0.05 e or more.", "A Bader charge is not an oxidation state: in a salt it's usually smaller, and in an alloy it also counts how the atoms share the space.", "Our own script averages the atoms' charges, and gives any maximum of the density on a bond between two like atoms of a non-metal or metalloid to those atoms.", "Electrons between the atoms, as in an electride, count as an atom's unless the density has a maximum there."], "structure": {"cell": {"a": 4.446, "b": 12.381, "c": 15}, "sites": [["Sr", "4c", 0, 0.1568, 0.25], ["Sr", "8f", 0, 0.4317, 0.108], ["Al", "8f", 0, 0.2626, 0.5924], ["Ge", "4c", 0, 0.8433, 0.25], ["Ge", "8f", 0, 0.1402, 0.0482]], "relaxed_in": "r²SCAN", "starting_structure": "a calculated one from the Alexandria database"}, "values": {"mean_charges_e": {"Sr": 1.32, "Al": 1.24, "Ge": -2.14}, "charges_of_unlike_sites_e": {"Sr1": 1.26, "Sr2": 1.34}, "mean_basin_volumes_Å3": {"Sr": 21.2, "Al": 13.4, "Ge": 38.7}}, "ground_state": {"method": "r²SCAN", "program": "our DFT code", "energy_above_hull_meV_per_atom": 30, "magnetic_order": "none"}, "run_times": {"this_property": ["Our DFT code, r²SCAN single point with Bader charges (16 atoms, 240 k-points): 18 s on 16 vCPUs (AMD EPYC)."]}}